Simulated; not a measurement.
{"formula": "V2AlSb3", "space_group": "P-4m2", "property": "optical response and colour of a metal", "method": {"name": "r²SCAN", "program": "dft", "known_error": "In our tests on 21 metals, its reflectance near 633 nm missed the measured one by 4 percentage points in the median, but by 19 to 28 in copper, TiN and AuAl₂, and in an earlier test by 38 in VN."}, "notes": ["The spectrum is that of independent particles, without local fields or spin–orbit coupling. The free electrons' damping isn't calculated, but taken as 0.1 eV. The transitions between bands are smeared by 0.1 eV, and their lifetimes, which would smooth peaks and dips, are left out.", "A reflectance is a flat surface's at normal incidence, and the colour is that of its mirror reflection in daylight. They and ε are means over polarisations. The film is free-standing and has that mean ε, and the sunlight is AM1.5G. The sphere is far smaller than the wavelength, and a value for a range is a mean over photon energy.", "These are the figures of the magnetic order that is given, and can change much with that order. The plasma energy and colour can be far off if the moments are false."], "caution": "Some of these results are doubtful; see the notes after them.", "values": {"unscreened_plasma_energy_of_free_electrons_eV": null, "polarisation_of_plasmon_and_onset": "none, as they are those of the mean ε", "lowest_plasmon_eV": null, "interband_onset_eV": null, "reflectance_percent": {"450 nm": 51, "550 nm": 51, "633 nm": 52, "650 nm": 52}, "permittivity_at_633_nm": {"ε1": 16, "ε2": 24}, "interband_ε2": {"0.5 eV": 23, "0.75 eV": 21, "1 eV": 19, "1.25 eV": 24, "1.5 eV": 22, "2 eV": 24, "3 eV": 23, "5 eV": 17}, "colour_CIELAB": {"L*": 77, "a*": 1, "b*": 0, "C*": 1}, "sunlight_absorbed_by_an_opaque_piece_percent": 48, "daylight_through_a_10_nm_film_percent": 18, "width_of_hyperbolic_range_eV": 0.0, "absorption_of_a_small_sphere_in_water_um2_per_um3": {"400 to 700 nm": 7.8, "700 to 1350 nm": 2.8}, "mean_interband_ε2_from_800_to_2500_nm": 22}, "structure": {"cell": {"a": 3.76, "c": 7.957}, "sites": [["V", "2g", 0, 0.5, 0.2541], ["Al", "1a", 0, 0, 0], ["Sb", "1b", 0.5, 0.5, 0], ["Sb", "2g", 0, 0.5, 0.6163]], "relaxed_in": "r²SCAN", "starting_structure": "a calculated one from the Alexandria database"}, "ground_state": {"method": "r²SCAN", "program": "dft", "energy_above_hull_meV_per_atom": 169, "magnetic_order": "antiferromagnetic", "kind_of_order_is_decided_in_this_method": false}, "notes_on_the_results": {"notes": ["In this method it is a semimetal, whose few free carriers depend on how the Fermi level is smeared. Their plasma energy comes out about 1.3 eV (1.3 across c and 1.2 along c), which is too rough to count as a value, and the plasmon gets none either.", "Up to 8 eV, the mean ε₂ of the transitions between bands has local peaks of 24 at 2.0 eV and 24 at 3.9 eV. It is already over 1 at 0.3 eV, the lowest energy that is looked at, so no onset is given.", "The absorption of a small sphere of it in water has no strong, clear peak between 0.5 and 5 eV, but rises to 31 μm² per μm³ by 5 eV. The sphere's plasmon needs ε₁ near −3.5 and a small ε₂.", "From 3.99 eV to 4.12 eV, ε₁ is negative for one polarisation and positive for another. But to count as hyperbolic it has to be larger in size than ε₂ in both, and no such range is 0.05 eV wide. Within that stretch it comes nearest at 4.06 eV, where ε is −1.1 + 22i across c and 1.4 + 26i along c.", "The remaining notes are on the crystal's structure and ground state.", "The magnetic order is undecided, since the lowest states are too close to rank with confidence. Only some starts reach its moments, and DFT often gives such a metal moments that the real one lacks, so this one's may not be real."]}, "run_times": {"this_property": ["r²SCAN single point with independent-particle optics (6 atoms, 784 k-points, 196-point k-mesh for the optics, 82 bands, k·p interpolation between the k-points, spin-polarised): 2.3 min on 4 vCPUs (Intel Xeon)."]}}